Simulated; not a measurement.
{"formula": "Ga2NpF6", "space_group": "P-3m1", "property": "lattice thermal conductivity", "of": {"temperature_K": 300}, "method": {"name": "harmonic phonons by finite displacements in r²SCAN+rVV10", "program": "Our DFT code for the forces and phonopy 4.13 for the interpolation, with our own scripts for the force constants and sums", "known_error": "In our tests of r²SCAN, 11 of 136 crystals with a measured structure had an imaginary mode, and in 7 crystals whose lowest mode was at 20i to 73i cm⁻¹, VASP's lay within 9 cm⁻¹ of it."}, "notes": ["The vibrations are calculated without spin–orbit coupling, which can shift them with such heavy atoms.", "We haven't tested the vibrations of any compound of Np, Pu, Am or Cm against measurement.", "The remaining notes are on the crystal's structure and ground state.", "A partly filled 5f shell has several states in r²SCAN, and a calculation can end in one that is up to 0.1 eV per atom above the lowest, with another gap and another ranking of the magnetic orders.", "The ground state's moments on neptunium are the spins alone, without the orbital moments that spin–orbit coupling brings. The real moments on neptunium, and their order, may be quite different, or they may vanish.", "r²SCAN puts the filled 5f levels of neptunium too high and the empty ones too low, so the real gap may be much wider than r²SCAN's, as it was by 1.5 to 2 eV in our tests of three dioxides. Spin–orbit coupling, which is left out, splits the 5f bands of neptunium, and may change the band gap markedly.", "r²SCAN+rVV10 can choose the wrong magnetic order, or give one to a crystal that really has none."], "caution": "Some of these results are doubtful; see the notes after them.", "values": {"conductivity_W_per_m_K": null}, "structure": {"cell": {"a": 5.827, "c": 6.071}, "sites": [["Ga", "2d", "1/3", "2/3", 0.4324], ["Np", "1a", 0, 0, 0], ["F", "6i", 0.1744, 0.8256, 0.2101]], "relaxed_in": "r²SCAN+rVV10", "starting_structure": "a calculated one from the Alexandria database"}, "ground_state": {"method": "r²SCAN+rVV10", "program": "our DFT code", "energy_above_hull_meV_per_atom": 288, "magnetic_order": "antiferromagnetic"}, "notes_on_the_results": {"notes": ["No conductivity was calculated, since the Boltzmann equation needs every phonon to be real.", "There are imaginary modes at 2 of the 4 wavevectors that were calculated. The lowest calculated mode is 37i cm⁻¹ at Γ. It has 94% of its kinetic energy on F. F moves furthest. So the crystal would distort at 0 K, unless zero-point motion prevents it. Heat can make such a structure stable, which harmonic phonons can't show."]}, "run_times": {"this_property": ["Our DFT code, r²SCAN+rVV10 single point, 31 runs (spin-polarised): from 28 s (18 atoms, 72 k-points) to 12 min (36 atoms, 36 k-points) on 16 vCPUs, summing to 3.1 h.", "Our DFT code, PBEsol+U single point, 4 runs (18 atoms, 36 k-points, spin-polarised): from 11 s to 17 s on 4 vCPUs (Intel Xeon), summing to 54 s.", "Our DFT code, PBEsol+U search for the lowest filling of the orbitals, 2 runs (18 atoms, 9 k-points, spin-polarised, light settings): 12 s to 7.2 min each on 4 vCPUs (Intel Xeon).", "Our DFT code, PBEsol+U relaxation, 3 runs (18 atoms, spin-polarised): from 12 s (36 k-points, 2 steps) to 85 s (36 k-points, 12 steps) on 16 vCPUs, summing to 1.9 min.", "Our DFT code, PBEsol+U single point with band energies, 3 runs (18 atoms, 144 k-points, spin-polarised): from 15 s (bands at 47 k-points) to 25 s (bands at 21 k-points) on 16 vCPUs (AMD EPYC), summing to 60 s.", "Our DFT code, PBEsol+U DFPT permittivity and Born charges with their ground state (18 atoms, 75 k-points, 256-point k-mesh for the field's response in a reduced basis, spin-polarised): 8.4 min on 16 vCPUs (Intel Xeon).", "phonopy, phonon spectrum and thermal properties from given force constants (9 atoms): 2 s on 4 vCPUs (AMD EPYC).", "phonopy, phonon density of states from given force constants (9 atoms): 2 s on 4 vCPUs (AMD EPYC).", "Together these used 54 vCPU-hours."]}}